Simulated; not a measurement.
{"formula": "Cu2ZnMnTe4", "space_group": "I-42m", "property": "magnetic ground state among collinear orders", "method": {"name": "r²SCAN+rVV10", "program": "dft", "known_error": "On metals of V to Ni other than oxides and halides in our tests, it told rightly whether a magnet has a net moment or is an antiferromagnet in 82 of 96, made strong magnets' net moments 14% too large on average, and gave moments to 13 of 22 that have no magnetic order. Its competing phases and elements may have used any of our builds. Put on one zero, their energies agreed within 0.13 meV per atom in nine of ten, but about one magnetic run in fifty ended in another state."}, "notes": ["The moments are spins alone, and a site's is that within a sphere whose radius is about 0.4 of its atom's shortest bond.", "The values with spin–orbit coupling rest on a further run, with no atom moved and the spins started along c. All the others leave it out.", "The polarisation is averaged over about 0.1 eV.", "Moments that are too large can reverse the polarisation's sign, as they do in iron.", "In our tests, without rVV10, r²SCAN made most magnetic metals' net moments too large, a few by over half. A weak moment can be several times too large, and even a large one may not be real."], "caution": "Some of these results are doubtful; see the notes after them.", "values": {"magnetic_order": "ferromagnetic", "kind_of_order_is_decided_in_this_method": true, "net_moment_μB_per_formula_unit": 3.14, "magnetisation_T": 0.17, "site_moments_μB": {"Cu": -0.19, "Mn": 4.05, "Te": -0.11}, "spin_polarisation_at_fermi_level_percent": 30, "with_spin_orbit": {"sizes_of_spin_moments_μB": {"Cu": 0.16, "Mn": 4.07}, "net_spin_moment_μB_per_formula_unit": 3.39}, "without_it_on_the_same_k_points": {"sizes_of_spin_moments_μB": {"Cu": 0.18, "Mn": 4.05}, "net_spin_moment_μB_per_formula_unit": 3.2}, "list_of_orders": [{"order": "parallel spins", "energy_meV_per_magnetic_atom": 0}, {"order": "spins opposed in half of the Mn–Mn pairs at 5.97 Å and 1/4 at 7.33 Å", "energy_meV_per_magnetic_atom": 9.0}, {"order": "spins opposed in all of the Mn–Mn pairs at 5.97 Å and half at 7.33 Å", "energy_meV_per_magnetic_atom": 18.8}, {"order": "spins opposed in half of the Mn–Mn pairs at 5.97 Å and half at 7.33 Å", "energy_meV_per_magnetic_atom": 51}]}, "structure": {"cell": {"a": 5.974, "c": 11.982}, "sites": [["Cu", "4d", 0, 0.5, 0.25], ["Zn", "2a", 0, 0, 0], ["Mn", "2b", 0, 0, 0.5], ["Te", "8i", 0.2514, 0.2514, 0.3686]], "relaxed_in": "r²SCAN+rVV10", "starting_structure": "a calculated one from the Open Quantum Materials Database"}, "ground_state": {"method": "r²SCAN+rVV10", "program": "dft", "energy_above_hull_meV_per_atom": 76}, "notes_on_the_results": {"notes": ["By their coarse meshes of k-points, the list's energies can be several meV off.", "This is the lowest state found from seven collinear starts. The list's distances and energies, per Mn, are from rougher runs with fewer k-points, on the structure relaxed from parallel spins. With the two compared states relaxed and with the full k-points, the best other state of short period (spins opposed in all of the pairs at 5.97 Å and half at 7.33 Å) lies 21 meV per Mn higher. An order that turns over less often, as with two layers up and two down, or unevenly, as with one spin in four, lies closer to parallel spins, at +11.2 meV per Mn with the full k-points, but isn't counted as the best other state. The list leaves out further states, from +61 up.", "It isn't a half-metal: the minority spin has a gap of 1.51 eV, but the Fermi level lies 0.07 eV below it."]}}